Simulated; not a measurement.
{"formula": "CsHgBe2F8", "space_group": "C2/m", "property": "magnetic ordering temperature, exchange couplings and magnons", "method": {"name": "r²SCAN fit to collinear orders' energies, with a classical Monte Carlo", "program": "The DFT code and UppASD 6.0.2", "known_error": "Our tests had too few crystals with such spins to give its error."}, "notes": ["These values belong to the calculated collinear order, which may well not be the real one, and another order would have others.", "The couplings are from the energies of collinear orders, with the relaxed crystal held. 10 runs were made, in cells of up to 24 atoms. The k-meshes have 54 to 64 points.", "The Curie–Weiss temperature is much rougher than an ordering temperature, and can have the wrong sign where couplings compete.", "A coupling's neighbours are the number of such pairs that an atom of its first site has, on average.", "With the same couplings, quantum spins S would have mean-field and Curie–Weiss temperatures (S + 1)/S times as large as these classical ones.", "The values leave out spin–orbit coupling.", "The remaining notes are on the crystal's structure and ground state.", "r²SCAN can choose the wrong magnetic order, or give one to a crystal that really has none."], "caution": "Some of these results are doubtful; see the notes after them.", "structure": {"cell": {"a": 8, "b": 5.574, "c": 8.732, "beta": 99.65}, "sites": [["Cs", "2a", 0, 0, 0], ["Hg", "2c", 0, 0, 0.5], ["Be", "4i", 0.3969, 0, 0.7048], ["F", "4i", 0.262, 0, 0.5418], ["F", "4i", 0.322, 0, 0.8488], ["F", "8j", 0.0046, 0.2715, 0.6909]], "relaxed_in": "r²SCAN", "starting_structure": "a calculated one from the Alexandria database"}, "values": {"neel_temperature_K": 0.68, "mean_field_temperature_K": 6.0, "curie_weiss_temperature_K": -5.7, "model_keeps_the_order": true, "magnon_bandwidth_meV": 3.2, "fastest_magnon_speed_km_per_s": 2.6, "mean_spins_with_what_they_induce_μB": {"Hg": 1.0}, "chief_couplings": [{"pair": "Hg–Hg", "distance_Å": 4.88, "neighbours": 4, "spins": "half opposed", "J_meV": 0.01}, {"pair": "Hg–Hg", "distance_Å": 5.57, "neighbours": 2, "spins": "opposed", "J_meV": -0.77}, {"pair": "Hg–Hg", "distance_Å": 8.73, "neighbours": 2, "spins": "parallel", "J_meV": 0.01}]}, "ground_state": {"method": "r²SCAN", "program": "dft", "energy_above_hull_meV_per_atom": 66, "magnetic_order": "antiferromagnetic"}, "notes_on_the_results": {"notes": ["No d or f shell in it has a moment of over 0.25 μB, so the model takes the atoms with the largest moments for its spins. Such moments needn't act as rigid spins, so its temperatures may be far off.", "They are fitted to E = −Σ J e·e over pairs of unit vectors, so a positive J favours parallel spins. There are 4 couplings, out to 9.4 Å, which take in those of longer bonds. Of the couplings, 1 is too small to tell from none, and taken as none. The fit has no separate term for 2 bonds within that reach, the shortest at 8.00 Å, so their couplings are either missing or taken in by others. The fit misses the energies by 0.00 meV per spin, where those energies span 1.6 meV per spin.", "All of one atom's couplings add up to: Hg +1.56 meV. In such a sum each counts as positive where it favours this order. In the model, parallel spins lie 1.5 meV per spin above this order, with the structure held.", "In the model this order is stable against every small turn, so no spiral, canting or other order lies lower.", "In one direction its order has next to no stiffness, since its layers or chains are hardly coupled or since couplings cancel, and a lone layer or chain of such spins never quite orders. So the Monte Carlo's figure is only an estimate: the temperature at which the order spreads across the finite sample that was simulated, or across one of its layers. Whether and where the real crystal orders would depend on its anisotropy and on quantum fluctuations, which are left out.", "The magnons are from linear spin-wave theory without anisotropy. The long waves' speed in the slowest direction couldn't be settled.", "The remaining notes are on the crystal's structure and ground state.", "In r²SCAN, a gap as narrow as this crystal's is often half the real one, or less."]}, "run_times": {"this_property": ["r²SCAN single point, 10 runs (24 atoms, spin-polarised): from 9 s (64 k-points) to 23 s (54 k-points) on 16 vCPUs (Intel Xeon), summing to 2.4 min.", "UppASD, classical Heisenberg Monte Carlo temperature scan with the model's ground state and spin waves (2 spins and 8 couplings per cell, supercells of some thousands of spins): 22 s on 16 vCPUs (AMD EPYC).", "Together these used 45 vCPU-minutes."]}}